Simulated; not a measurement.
{"formula": "Sr3PtIn", "space_group": "C2/m", "property": "relaxed structure and formation energy", "method": {"name": "r²SCAN", "program": "our DFT code", "known_error": "On alloys and other crystals with few anions or none in our tests, it missed measured formation enthalpies by 0.05 eV per atom and volumes by 1.5% on average. Its competing phases and elements may have used any of our builds. Put on one zero, their energies agreed within 0.13 meV per atom in nine of ten, but about one magnetic run in fifty ended in another state."}, "notes": ["A learned potential took the relaxation's first steps, and DFT finished it. No distortion of lower symmetry was looked for, except any that an order of spins or orbitals brings, so the crystal may be unstable against one.", "The values with spin–orbit coupling rest on a further run, with no atom moved. All the others leave it out. In our tests on six compounds, our DFT code and VASP differed by 0.01 eV per atom on average in the coupling's effect on the formation energy.", "The hull is built from a list of measured and predicted phases of these elements, in the same method. Most of those were relaxed by a learned potential and then loosely by DFT, which in a few left the potential's cell as it was.", "In our tests the cohesive energies of 22 transition metals missed by 0.4 eV per atom on average, and a compound carries its elements' errors in proportion.", "The states at the Fermi level are averaged over about 0.1 eV.", "A label such as Sr1 counts that element's sites, in the structure's order.", "The formation energy is relative to fcc Sr (ferromagnetic in r²SCAN, unlike the real metal; the moments lower that metal by about 8 meV per Sr atom), fcc Pt and tetragonal In.", "Our list of phases has no other structure of this formula, so none was compared."], "values": {"formation_energy_eV_per_atom": -0.586, "energy_above_hull_meV_per_atom": 94, "cohesive_energy_eV_per_atom": 3.28, "band_gap_eV": 0.0, "states_at_fermi_level_per_eV_per_atom": 0.52, "unenhanced_sommerfeld_coefficient_mJ_per_K2_per_mol_of_atoms": 1.22, "density_g_per_cm3": 5.37, "volume_Å3_per_atom": 35.45, "magnetic_order": "none", "formation_energy_with_spin_orbit_eV_per_atom": -0.56, "band_gap_with_spin_orbit_eV": 0.0, "states_at_fermi_level_with_spin_orbit_per_eV_per_atom": 0.53, "dimensions_of_bonding": 3, "is_polar": false, "nearest_neighbours_Å": {"Sr–Pt": 2.98, "In–In": 3.25}, "neighbours": {"Sr1": "3 Pt (2 at 2.98 and 1 at 3.06 Å), 1 In at 3.52 Å and 4 Sr (2 at 3.78, 1 at 3.89 and 1 at 3.96 Å)", "Sr2": "1 Pt at 3.17 Å, 3 In (2 at 3.53 and 1 at 3.74 Å) and 6 Sr (2 at 4.11, 2 at 4.14 and 2 at 4.17 Å)", "Sr3": "3 Pt (2 at 3.16 and 1 at 3.37 Å), 4 In (2 at 3.51 and 2 at 3.71 Å) and 5 Sr (2 at 3.78, 1 at 3.89 and 2 at 4.11 Å)", "Pt": "7 Sr at 2.98 to 3.37 Å and 2 Pt at 3.19 Å", "In": "1 In at 3.25 Å and 8 Sr at 3.51 to 3.74 Å"}, "lowest_mixture_of_other_formulas": [{"formula": "Sr5Pt2In", "space_group": "I4/mcm", "share_of_atoms": 0.8, "formation_energy_eV_per_atom": -0.709, "structure_is_by_analogy": true}, {"formula": "SrIn", "space_group": "Fdd2", "share_of_atoms": 0.2, "formation_energy_eV_per_atom": -0.564, "structure_is_from": "the Materials Project"}], "energy_above_that_mixture_meV_per_atom": 94}, "structure": {"cell": {"a": 16.665, "b": 4.678, "c": 10.799, "beta": 122.63}, "sites": [["Sr", "4i", 0.0988, 0, 0.4514], ["Sr", "4i", 0.3311, 0, 0.1875], ["Sr", "4i", 0.3612, 0, 0.7848], ["Pt", "4i", 0.2708, 0, 0.4204], ["In", "4i", 0.066, 0, 0.9314]], "relaxed_in": "r²SCAN", "before_relaxation": {"source": "a calculated one from the Alexandria database", "space_group": "C2/m", "cell": {"a": 16.946, "b": 4.597, "c": 10.958, "beta": 123.03}, "sites": [["Sr", "4i", 0.0967, 0, 0.4524], ["Sr", "4i", 0.3275, 0, 0.1884], ["Sr", "4i", 0.362, 0, 0.7855], ["Pt", "4i", 0.2691, 0, 0.4224], ["In", "4i", 0.0675, 0, 0.9264]]}}, "notes_on_the_results": {"notes": ["No moments survive from a start with parallel spins."]}, "run_times": {"relaxation_and_ground_state": ["The learned potential PET-MAD, first guess at the structure, which DFT may not use (10 atoms): 18 s on 4 vCPUs (AMD EPYC).", "Our DFT code, r²SCAN single point, 2 runs (10 atoms): 15 s (108 k-points, light settings) and 52 s (36 k-points, spin-polarised) on 4 vCPUs (AMD EPYC).", "Our DFT code, r²SCAN single point (10 atoms, 108 k-points, spin-polarised, light settings): 12 s on 16 vCPUs (AMD EPYC).", "Our DFT code, r²SCAN relaxation, 2 runs (10 atoms): 18 s (120 k-points, 7 steps) and 19 s (288 k-points, 4 steps) on 16 vCPUs (AMD EPYC).", "Our DFT code, r²SCAN single point with band energies (10 atoms, 135 k-points, bands at 182 k-points): 18 s on 16 vCPUs (AMD EPYC).", "Our DFT code, r²SCAN single point with density of states (10 atoms, 54 k-points, 432-point k-mesh for the density of states): 14 s on 16 vCPUs (AMD EPYC).", "Our DFT code, r²SCAN+SOC single point with density of states (10 atoms, 54 k-points, 432-point k-mesh for the density of states): 33 s on 16 vCPUs (AMD EPYC).", "Together these used 36 vCPU-minutes."]}}